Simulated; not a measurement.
{"defect": "a dangling bond on Si, backed by three C", "passivant": "Cl", "place": "0.9 Å into the 4H-SiC from interface 1, the Si face, (0001), of 4H-SiC under Al₂O₃", "stack": "Al₂O₃ on 4H-SiC(0001)", "series": ["one dangling bond's passivants (at H151, a dangling bond on Si, backed by three C) in a stack of Al₂O₃ on 4H-SiC(0001), by the passivant", "Cl on the dangling bonds in a stack of Al₂O₃ on 4H-SiC(0001)"], "model": "The clean cell has 285 atoms and is 11.1 × 11.1 Å in the plane. It repeats 12 Å of 4H-SiC and 12 Å of amorphous Al₂O₃, with no vacuum. The cell is a periodic stack of 12 Å of 4H-SiC(0001), at its own r²SCAN lattice in the plane, and 12 Å of amorphous Al₂O₃, of about 3.1 g/cm³. The channel's two faces have 13 Si–O, 7 C–Al, 6 C–O, 2 C–H and 2 Si–H bonds. The film has just enough oxygen to close every shell. The learned potentials NEP89 and PET-MAD melted the film and cooled it over about 90 ps, with restraints that kept the faces' chosen bonds, the layers and a small dipole, and kept it from crystallising. It was chosen from several such quenches for a clean gap and a weak field in the channel, in r²SCAN. r²SCAN made and undid 12 defects in it, to let it settle, and relaxed its atoms and its period. A real interface has many local structures, and this is only one model. The disorder of so small a cell leaves a built-in field of about 0.9 V/nm in the film, in HSE06, which shifts its levels with depth.", "method": "Plane-wave PAW DFT in our DFT code, with waves that fade out about a cutoff of 510 eV and end at 561, the one k-point (¼, ¼, ¼) and 0.01 eV of Gaussian smearing. The meta-GGA r²SCAN and the screened hybrid HSE06 each relaxed all the atoms, at a fixed lattice. The learned potential PET-MAD, which knows no charge, relaxed 10 starts of the bare defect and 40 with the passivant, and proposed their forms. Rough neutral single points, and then the relaxed states' orbitals, suggested which charges could be stable with the Fermi level between about -1.6 and 3.8 eV on HSE06's scale below. No charge past ±4 was tried, nor past ±2 in a cell that differs from the clean one only by an O atom or an added H. r²SCAN relaxed the likeliest forms, and any that were built by rule, with the charge +1, 0 or −1 when bare and 0 with the passivant. In each charge that the passivated one held, it also relaxed any new form among the lowest two that another learned potential found from those forms and 32 or more distortions. For the passivated defect that search had two rounds, whose starts and forms are counted together, repeats included. The second had more and other distortions, and handed up to twice as many forms to r²SCAN. HSE06 relaxed the lowest of them, and further starts. Each charge's lowest state was then solved again with a free spin and a search for lower electronic states. A charge counts only if it stays at the defect, and its periodic images are removed by this study's own solution of Komsa and Pasquarello's model for layered dielectrics. The single points are only of the charges that HSE06 holds. So small a cell can't show a shallow level. A layer's band edges are calculated apart, in the same functional on a k-mesh, and lined up by the potential at its inner atoms. They are the bulk material's, and lack a thin layer's confinement, though a monolayer's are those of the lone sheet. A crystal's have r²SCAN's shift from spin–orbit coupling, which nothing else has, and a glass's lie in the tails of its bands. No energy has vibrations or temperature.", "known_errors": "Against 10 measured activation energies of H₂'s reaction with dangling bonds and of the H's loss, with zero-point terms, HSE06 was 0.35 eV off on average (16% of their size). That missed our marks, but beat predicting no change between like cases. The others' mean misses were: HISS 0.36 eV (17%), r²SCAN 0.39 eV (18%). At the Si and Ge of a channel, its barriers counted from H₂ in the gas were on average 0.33 eV too low (21%), and its energies to free an H atom 0.48 eV too high (18%). Some of the measured barriers count from H₂ dissolved in the oxide, which could move that first error by 0.1 eV (6%) either way. Those are all in Si, SiGe, SiC or SiO₂, and no other material's, passivant's or step's energy was checked. r²SCAN's anharmonic X–H stretches were on average 2.6% from 12 measured ones, some of them on free surfaces. That failed our check, as it did no better between like cases than predicting no change. Against 10 measured levels of dangling bonds at Si and SiC under SiO₂, HSE06 was 0.58 eV off on average (28% of the gap). That failed our check, as it did no better between like cases than predicting no change. On Si its +1/0 levels were on average 0.31 eV too low (28%), and its 0/−1 levels 0.13 eV too high (12%). On SiC those of a C adatom over a second-layer C, which may not be the measured centre, were 2.01 eV too high (62%). On the hollow site, which was tried afterwards, its +1/0 level was 0.43 eV too low (13%), and its 0/−1 level 0.92 eV too high (28%). Against 46 measured levels of main-group defects in bulk crystals, placed in the middle of such stacks' channels, HSE06 gave a value for 43, and was 0.13 eV off on average (7% of the gap). That missed our marks, but beat predicting no change between like cases. Against 24 measured levels of transition metals placed likewise, HSE06 was 0.18 eV off on average (13% of the gap). That passed our check. Against 9 measured levels in insulators, which are less surely assigned, HSE06 gave a value for 7, and was 0.54 eV off on average (8% of the insulator's calculated gap), mostly too low. That missed our marks, but beat predicting no change between like cases. Against 36 measured valence offsets at insulators, HSE06 was 0.73 eV off on average (36% of their size), mostly too low. That missed our marks, but beat predicting no change between like cases. HSE06's isotropic hyperfine couplings were a median of 22% from 9 measured ones. That missed our marks, but beat predicting no change between like cases. This stack's HSE06 barrier for holes from 4H-SiC into amorphous Al₂O₃, at its (0001) face, is 0.25 eV (14%) under one laboratory's measurement. This stack's HSE06 barrier for electrons from 4H-SiC into amorphous Al₂O₃, at its (0001) face, is 0.89 eV (57%) under one laboratory's measurement. A 4×4 k-mesh moved r²SCAN's formation energies of seven defects by up to 0.03 eV (about 1%) in a stack on Si that is 12 Å wide, and a Si vacancy's by 0.18 eV (about 5%) in one of 11 Å. The search for forms had one round unless the method says two, and it can miss a lower one, above all in a glass. After one round, a harder search put some charge over 0.1 eV lower in r²SCAN in 18 of 70 random defects, by 0.55 eV on average (19% of those formation energies) and up to 1.3. After two, a third round did so in 8 of 50 others, by 0.47 eV on average (23% of those formation energies) and up to 1.0. A state with fewer than two unpaired electrons had our DFT code's light search for lower electronic states, and its standard one lowered none of 180 such states. In 139 defects, VASP's r²SCAN levels on the same structures differed by 0.02 eV on average (0.8% of the first layer's HSE06 gap). In 73 cases drawn at random, a wider search from another seed found a passivated form over 0.1 eV lower in r²SCAN for 21, by up to 3.44 eV (74% of its binding energy). In 69 cases, VASP's r²SCAN binding energy on the same structures differed by 0.03 eV on average (0.5%).", "notes": ["The stack was built round an H atom at this site, so a larger passivant may have less room than one that was there as the insulator grew.", "In each charge the search preferred forms in which the passivant stays as a cap on that atom. One with other bonds can be lower.", "With the passivant: No other charge was run, as no form had an orbital at the defect that could take one in that range. This cell can't show a shallow level."], "conventions": "Edges, levels and orbitals count from each functional's own valence edge of 4H-SiC, where that layer comes nearest to the bare defect. A built-in field makes that edge vary with depth, which moves any energy that changes the charge. A binding energy is what it takes to remove the passivant, and a reaction energy is negative where passivation gives energy off. An energy at an edge or at mid-gap has the Fermi level there in 4H-SiC, and each defect in its lowest held charge. Atoms keep their numbers in the clean stack, added ones follow those, and z runs across the layers. Each near atom is at its periodic image nearest the defect, so a bond may cross the cell's edge. An IAO charge is an atom's charge in our DFT code's intrinsic atomic orbitals.", "band_edges_eV": {"HSE06": {"4H-SiC": {"valence": 0.0, "conduction": 3.13}, "amorphous Al₂O₃": {"valence": -1.6, "conduction": 3.84}}, "HISS": {"4H-SiC": {"valence": 0.0, "conduction": 3.67}, "amorphous Al₂O₃": {"valence": -1.91, "conduction": 4.59}}, "TASK": {"4H-SiC": {"valence": 0.0, "conduction": 2.96}, "amorphous Al₂O₃": {"valence": -1.37, "conduction": 4.75}}, "r²SCAN": {"4H-SiC": {"valence": 0.0, "conduction": 2.6}, "amorphous Al₂O₃": {"valence": -1.2, "conduction": 3.17}}, "G₀W₀ from HSE06, in the bulk crystal, on HSE06's scale, with no like correction to the defect's levels": {"known_error": "G₀W₀'s edges aren't shown to be better than the hybrids'. It has no vertex terms or vibrations, its gap of Si is 1.41 eV, or 26% over the 1.12 measured at room temperature, and a start from r²SCAN made seven crystals' gaps 6 to 15% narrower.", "4H-SiC": {"valence": -0.68, "conduction": 3.01}}}, "binding_energy_eV": {"against a free Cl atom": {"with both in charge 0": {"HSE06": 2.67, "HISS": 2.79, "r²SCAN": 2.77}, "at the valence edge": {"HSE06": 1.02, "HISS": 0.82, "r²SCAN": 1.63}, "at mid-gap": {"HSE06": 2.58, "HISS": 2.66, "r²SCAN": 2.77}, "at the conduction edge": {"HSE06": 2.06, "HISS": 2.12, "r²SCAN": 2.29}}}, "reaction_energy_at_mid-gap_eV": {"exchanging atoms with Cl₂ molecules": {"HSE06": -1.28, "HISS": -1.45, "r²SCAN": -1.48}, "from HCl, giving off 1/2 H₂": {"HSE06": -0.3, "HISS": -0.43, "r²SCAN": -0.51}}, "effect on the gap of 4H-SiC": {"bare, it has a deep level in the gap; with the passivant, it is neutral across the gap": ["HSE06", "HISS", "r²SCAN"]}, "lowest_held_charges_as_the_Fermi_level_rises_through_that_gap": {"bare": {"HSE06": ["+1", "0", "−1"], "HISS": ["+1", "0", "−1"], "TASK": ["+1", "0", "−1"], "r²SCAN": ["+1", "0", "−1"]}, "passivated": {"HSE06": ["0"], "HISS": ["0"], "r²SCAN": ["0"]}}, "charge_transition_levels_eV": {"bare": {"+1/0": {"HSE06": 1.66, "HISS": 1.97, "TASK": 1.33, "r²SCAN": 1.14}, "0/−1": {"HSE06": 2.52, "HISS": 3.01, "TASK": 2.25, "r²SCAN": 2.12}}, "passivated": "No deep level was found."}, "agreement_of_the_functionals": {"spread_of_the_binding_energy_at_mid-gap": "0.19 eV, or 7% of HSE06's binding energy", "all_give_the_reaction_with_the_elements_one_sign": true, "all_give_one_effect_on_the_gap": true}, "bare_at_mid-gap_in_HSE06": [{"charge": "+1", "net_spin_moment_mu_B": 0, "atoms": [{"atom": "Si136", "bonds_angstrom": {"C133": 1.804, "C121": 1.808, "C122": 1.813}, "bond_angles_degrees": [118.8, 119.0, 119.8], "iao_charge": 1.21, "iao_charge_in_the_clean_stack": 0.94}], "largest_move_of_a_host_atom_angstrom": {"within 5 Å": 0.39, "beyond": 0.1}, "localised_orbitals": [{"eV": 2.63, "spin": "both", "filling": 0.0, "share_on_the_near_atoms": 0.69, "largest_shares": {"Si136": 0.38}}], "included_correction_for_periodic_images_eV": 0.11}], "passivated_in_HSE06": [{"charge": "0", "net_spin_moment_mu_B": 0, "atoms": [{"atom": "Cl286", "bonds_angstrom": {"Si136": 2.02}, "iao_charge": -0.11}, {"atom": "Si136", "bonds_angstrom": {"C133": 1.848, "C121": 1.852, "C122": 1.858, "Cl286": 2.02}, "bond_angles_degrees": [94.8, 101.7, 111.3, 113.7, 115.8, 116.6], "iao_charge": 1.1, "iao_charge_in_the_clean_stack": 0.94}], "new_bonds_angstrom": {"Si136–Cl286": 2.02}, "largest_move_of_a_host_atom_angstrom": {"within 5 Å": 0.29, "beyond": 0.12}, "included_correction_for_periodic_images_eV": 0.0, "near_atoms_angstrom": {"Cl286": [0.16, -0.05, 1.0], "Si136": [-0.16, 0.05, -1.0], "C122": [1.57, 0.58, -1.41], "C121": [-0.61, -1.7, -1.4], "C133": [-1.49, 1.27, -1.4], "Si137": [2.84, -0.64, -0.73], "Al264": [-2.22, -0.66, 2.13], "O152": [3.01, -0.52, 0.94], "Si150": [-2.34, -2.14, -0.76], "O213": [-1.59, 0.93, 2.7], "Si148": [-1.08, 3.0, -0.73], "O191": [-0.98, -1.74, 2.88], "Al200": [-0.02, 1.04, 3.51], "Si107": [1.56, 0.57, -3.29], "O226": [1.27, -0.15, 3.47], "Si106": [-0.62, -1.69, -3.28], "Si118": [-1.49, 1.29, -3.27], "Al273": [0.76, -1.86, 3.28], "C91": [-0.18, 0.06, -3.87]}}], "run_times": ["r²SCAN relaxation in our DFT code, 4 runs (284 to 285 atoms): 49 to 144 s each on 16 vCPUs (AMD EPYC, Intel Xeon).", "search of the defect's forms with the learned potential PET-MAD, 3 runs (284 to 285 atoms): 207 to 421 s each on 16 vCPUs (AMD EPYC, Intel Xeon).", "r²SCAN single point with a search for lower states in our DFT code, 4 runs (284 to 285 atoms): 80 to 188 s each on 16 vCPUs (AMD EPYC, Intel Xeon).", "r²SCAN rough single points on the proposed forms in our DFT code, 3 runs (284 to 285 atoms): 41 to 113 s each on 16 vCPUs (Intel Xeon).", "HSE06 relaxation in our DFT code, 4 runs (284 to 285 atoms): 221 to 498 s each on 16 vCPUs (AMD EPYC, Intel Xeon).", "HSE06 single point with a search for lower states in our DFT code, 4 runs (284 to 285 atoms): 27 to 33 s each on one H200.", "HISS single point with a search for lower states in our DFT code, 4 runs (284 to 285 atoms): 42 to 75 s each on one H200.", "TASK single point with a search for lower states in our DFT code, 4 runs (284 to 285 atoms): 85 to 163 s each on 16 vCPUs (AMD EPYC, Intel Xeon).", "r²SCAN relaxation in our DFT code (285 atoms): 14 s on one H100.", "relaxations with a learned potential, and not DFT, 2 runs (285 atoms): 5 to 14 s each on one shared H100.", "r²SCAN single point with a search for lower states in our DFT code (285 atoms): 14 s on one H100.", "HSE06 relaxation in our DFT code (285 atoms): 33 s on one H100.", "HSE06 single point with a search for lower states in our DFT code (285 atoms): 33 s on one H100.", "HISS single point with a search for lower states in our DFT code (285 atoms): 50 s on one H100."]}